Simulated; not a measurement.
{"formula": "GeSCl2", "space_group": "Pnna", "property": "band gap", "method": {"name": "HSE06, without phonons or spin–orbit coupling, but for the values that name the coupling", "program": "dft", "known_error": "In our tests on crystals other than halides to which it gave 4 to 6 eV, HSE06 missed 14 measured band gaps by 0.4 eV on average, nearly always too narrow, and 28 edges of absorption by as much, either way."}, "notes": ["Coordinates of k are in the reciprocal axes of the conventional cell."], "values": {"band_gap_eV": 4.2, "gap_type": "indirect", "valence_top_at": "zone-boundary point k = (0.5, 0.5, 0.5)", "conduction_bottom_at": "Γ", "least_direct_gap_eV": 4.29, "least_direct_gap_at": "Γ", "band_gap_with_spin_orbit_eV": 4.2}, "structure": {"cell": {"a": 5.54, "b": 5.161, "c": 15.007}, "sites": [["Ge", "4c", 0.25, 0, 0.1731], ["S", "4d", 0.0007, 0.25, 0.25], ["Cl", "8e", 0.015, 0.7218, 0.4097]], "relaxed_in": "r²SCAN+rVV10", "starting_structure": "a calculated one from the Alexandria database"}, "ground_state": {"method": "r²SCAN+rVV10", "program": "dft", "energy_above_hull_meV_per_atom": 8, "band_gap_eV": 3.33, "magnetic_order": "none"}, "notes_on_the_results": {"notes": ["Spin–orbit coupling doesn't change the gap in r²SCAN on this structure, and so is taken not to change HSE06's."]}, "run_times": {"this_property": ["HSE06 single point with band energies (16 atoms, 12 k-points, bands at 8 k-points): 18 s on 16 vCPUs (AMD EPYC).", "r²SCAN single point, 2 runs (16 atoms): 8 s (24 k-points) and 75 s (100 k-points) on 4 vCPUs (AMD EPYC).", "r²SCAN single point with band energies, 3 runs (16 atoms, 24 k-points): from 6 s (bands at 7 k-points) to 19 s (bands at 48 k-points) on 4 vCPUs, summing to 41 s.", "r²SCAN+SOC single point with band energies (16 atoms, 24 k-points, with a search for the band edges over many further k-points): 10 s on 16 vCPUs (AMD EPYC).", "Together these used 16 vCPU-minutes.", "Of these, the runs added for a study of the band edges with spin–orbit coupling (methods run: r²SCAN, r²SCAN+SOC) used 11 vCPU-minutes.", "A calculation may also rest on runs that weren't added for it."]}}